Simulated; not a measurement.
{"formula": "SnSe", "space_group": "Pnma", "property": "point defect", "of": {"defect": "In on Sn's site"}, "method": {"name": "HSE06 supercell at one k-point, with the atoms relaxed from where r²SCAN+rVV10 left them after a search in PBEsol, and corrected for its size, with r²SCAN+rVV10's changes of energy in a larger supercell of 96 atoms", "program": "VASP 6.6.1, with our DFT code for the band gap and the permittivities, and pydefect 0.10.1 for the correction", "known_error": "Twenty donors' levels were 0.13 eV from measured ones on average, but the eight deeper than 0.1 eV were 0.3 off and the worst 1.2; those tests had no larger supercell and no relaxation in the hybrid."}, "notes": ["Charges from +1 to −1 were calculated, in a supercell of 48 atoms whose images lie 10.0 Å apart. There, at one mean-value k-point, away from Γ, VASP relaxed nine defect structures with PBEsol, and then, with r²SCAN+rVV10, the best at each charge that the defect held. A relaxation stops, often at its first step in the second functional, once it is predicted to gain under 4 meV more in the first or 8 meV in the second, and that gain is counted. One that runs out of steps may have up to 50 meV left. The size correction (after Kumagai and Oba) uses a static permittivity of 26 to 37 by axis.", "Only the nearest neighbours are listed, so longer bonds may be left out."], "caution": "Some of these results are doubtful; see the notes after them.", "values": {"host_band_gap_eV": 1.04, "stable_charges": [0, -1], "further_charges_may_be_stable": true, "transition_levels": [{"charges": "0/-1", "above_valence_band_eV": null, "below_conduction_band_eV": null}]}, "structure": {"cell": {"a": 11.528, "b": 4.121, "c": 4.577}, "sites": [["Sn", "4c", 0.1179, 0.25, 0.1162], ["Se", "4c", 0.3536, 0.25, 0.0145]], "relaxed_in": "r²SCAN+rVV10", "starting_structure": "a calculated one from the Materials Project"}, "ground_state": {"method": "r²SCAN+rVV10", "program": "our DFT code", "energy_above_hull_meV_per_atom": 0, "magnetic_order": "none"}, "notes_on_the_results": {"notes": ["VASP then relaxed the perfect cell and three of the defect's structures in HSE06, on the same lattice but without dispersion forces. The perfect cell's atoms moved by up to 0.02 Å, which gained 0.01 eV, and the defect's structures were given the same moves beforehand. The valence-band top is the perfect cell's highest level, moved by r²SCAN's step from its k-point to the true top, and the gap of 1.0 eV is HSE06's by our DFT code. These values leave out spin–orbit coupling, which narrows the ground state's gap by 0.03 eV.", "A carrier is widely spread in the hybrid. In so small a cell its exchange with itself and the size correction then make its level too deep, so that isn't settled. In our tests such acceptors came out 0.15 to 0.35 eV deeper than measured.", "A charge of +1 isn't counted, since its last carriers may belong to the host, and stay near the defect only in so small a cell. But it may be a real state of the defect.", "With r²SCAN+rVV10, VASP also relaxed the states that are stable or nearly so in a larger supercell, of 96 atoms whose images lie 14.7 Å apart, and corrected them likewise. That changed their energies by +0.17 eV at +1, +0.06 eV at 0 and −0.01 eV at −1. HSE06 wasn't run in that cell, and its energies at those charges are given the same changes.", "As the Fermi level rises through the gap, the defect's charge seems to go from +1 to 0, then −1. (+1/0) isn't settled, and came out 0.21 eV above the valence-band top and 0.83 eV below the conduction-band bottom. (0/−1) isn't settled, and came out 0.32 eV above the valence-band top and 0.73 eV below the conduction-band bottom.", "Counting from the valence-band top, the study from r²SCAN+rVV10's energies, in the same gap, has (0/−1) at 0.18 eV.", "At a charge of −1, it has 6 Se at 2.90 to 3.46 Å and 2 Sn at 3.35 to 3.40 Å, where Sn had 6 Se at 2.75 to 3.48 Å and 1 Sn at 3.59 Å. At a charge of 0, with one unpaired electron and 30% of the atoms' spin on one In, it has 4 Se at 2.78 to 3.38 Å, where Sn had 4 Se at 2.75 to 3.45 Å. At a charge of +1, it has 4 Se at 2.58 to 3.10 Å, where Sn had 3 Se at 2.76 Å, and lies 0.5 Å off the site.", "The defect's own relaxation in HSE06 gained 0.08 eV at +1, 0.01 eV at 0 and 0.01 eV at −1. At a charge of 0 a carrier has a wide orbital, which in so small a cell gains up to 0.10 eV too much by exchange with itself, so it may be bound that much less.", "The following capture's numbers are only for information, and aren't settled, since its level isn't. At a charge of 0 the defect can capture an electron from the conduction-band bottom, which frees 0.73 eV. The atoms then move, by 2.9 amu^½ Å in mass-weighted distance, and give 0.18 eV to phonons, so the emission peaks at 0.55 eV. Of that relaxation, 0.05 eV is the correction for the cell's size, mostly for the ions' polarisation beyond it. The motion and its forces are only those within the cell. By the forces that set off that motion, the phonons' mean energy is 16 meV, and so the Huang–Rhys factor is 11. That makes the band 0.13 eV wide at half its height in the cold, and 0.23 eV at 300 K. The two states' parabolas cross 0.42 eV up, which is the classical barrier to capture without light. Any error in HSE06's gap passes into these energies.", "The remaining notes are on the crystal's structure and ground state.", "At its size, the gap in r²SCAN+rVV10 is typically 20 to 40% too narrow, by our tests, and can be under half the real one."]}, "run_times": {"this_property": ["Our DFT code, r²SCAN single point, 2 runs (8 atoms): 13 s (192 k-points) and 19 s (48 k-points) on 4 vCPUs.", "Our DFT code, r²SCAN single point with band energies, 4 runs (8 atoms): from 7 s (96 k-points, bands at 4 k-points) to 11 s (48 k-points, bands at 50 k-points) on 4 vCPUs, summing to 35 s.", "Our DFT code, HSE06 single point with band energies (8 atoms, 72 k-points, bands at 7 k-points): 93 s on 16 vCPUs (AMD EPYC).", "Our DFT code, r²SCAN DFPT Γ-point phonons, permittivity and Born charges with their ground state (8 atoms, 100 k-points, 440-point k-mesh for the density and further k-points of its own for the field's response): 1.7 min on 16 vCPUs (AMD EPYC).", "pydefect, finite-size charge corrections, 14 runs: 2 to 3 s each on 4 vCPUs, summing to 31 s.", "Its runs, timed or not, include those on the perfect crystal, and the semilocal search for the defect's structures."]}}